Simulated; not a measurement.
{"formula": "Ba(OH)2", "space_group": "P2_1/c", "property": "spin–orbit splittings at the band edges", "method": {"name": "r²SCAN with spin–orbit coupling", "program": "dft", "known_error": "In our tests on 11 semiconductors with no atom heavier than tellurium, r²SCAN's split-off energies were typically 5% under the measured ones (in Carrier and Wei, arXiv:cond-mat/0403409), while its gaps are usually too narrow, and its spin splittings have had only one test against measurement (Sakano et al., arXiv:1205.3005)."}, "notes": ["The bands, and so the gap, were made self-consistent with spin–orbit coupling, with no atom moved.", "The crystal has an inversion, which with time reversal keeps every level twofold, so no band's spins are split.", "The remaining notes are on the crystal's structure and ground state.", "The gap in r²SCAN is typically 20 to 30% too narrow, by our tests."], "structure": {"cell": {"a": 6.774, "b": 7.875, "c": 11.023, "beta": 122.29}, "sites": [["Ba", "4e", 0.0362, 0.0508, 0.3186], ["Ba", "4e", 0.3551, 0.643, 0.6041], ["O", "4e", 0.1131, 0.1567, 0.105], ["O", "4e", 0.2654, 0.1378, 0.9148], ["O", "4e", 0.2963, 0.5078, 0.1199], ["O", "4e", 0.3101, 0.7017, 0.8394], ["H", "4e", 0.1825, 0.231, 0.6213], ["H", "4e", 0.1979, 0.1485, 0.9741], ["H", "4e", 0.4275, 0.0364, 0.6169], ["H", "4e", 0.457, 0.7408, 0.403]], "relaxed_in": "r²SCAN", "starting_structure": "a measured one, of the deuterated compound, from the Crystallography Open Database"}, "values": {"r²SCAN_gap_without_the_coupling_eV": 5.31, "r²SCAN_gap_with_the_coupling_eV": 5.31, "valence_top_at": "Γ", "conduction_bottom_at": "Γ", "valence_spin_splitting_meV": 0, "valence_spin_splitting_coefficient_α_eV_Å": 0, "conduction_spin_splitting_meV": 0, "conduction_spin_splitting_coefficient_α_eV_Å": 0}, "ground_state": {"method": "r²SCAN", "program": "dft", "energy_above_hull_meV_per_atom": 0, "magnetic_order": "none"}, "notes_on_the_results": {"notes": ["Without the coupling, neither edge is a threefold level that lies clear of the other bands, so no split-off energy is given."]}, "run_times": {"this_property": ["r²SCAN+SOC single point with band energies (40 atoms, 24 k-points, with a search for the band edges over many further k-points): 32 s on 16 vCPUs (AMD EPYC)."]}}